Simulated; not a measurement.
{"formula": "SnO2", "crystal": "SnO2", "space_group": "P4_2/mnm", "property": "how much a point defect lowers the lattice thermal conductivity", "of": {"defect": "Sb on Sn's site", "site": "2a (0, 0, 0)", "charge": 1, "unpaired_electrons": 0, "guest's_distance_from_that_site_in_r²SCAN_Å": 0.0, "masses_amu": {"Sb": 121.8, "Sn": 118.7}, "1e20_per_cm3_as_percent_of_the_atoms": 0.12}, "series": ["Defects on Sn's site in SnO2, at a charge of +1, as scatterers of heat", "Sb on Sn's site in SnO2, at each charge, as a scatterer of heat", "Sb on Sn's site in different crystals, at a charge of +1, as a scatterer of heat"], "method": {"programs": "VASP 6.6.1 for the forces, phono3py 4.13 for three-phonon scattering and the Boltzmann equation, FourPhonon 1.3 for four-phonon scattering, and our own scripts for the sum over the three lowest branches, isotope scattering (by Tamura's formula), relaxations, force constants and T-matrix", "steps": ["The defect's spin and starting structure were taken from a separate search of ours in VASP, among several structures. By that search's energies in r²SCAN, set against HSE06's band edges, this is its stable charge for Fermi levels from 0 to 2.83 eV above the valence-band top, in a gap of 2.85 eV.", "It was relaxed in r²SCAN in supercells of 72 and 192 sites, and from r²SCAN's structure in HSE06 and in PBEsol in 72, each at that method's own lattice constants, in a uniform background charge. Its distances and stretching constants are given for the large supercell in r²SCAN, and for the small one in the other two.", "In each of those, force constants were calculated for the guest and its first neighbours, and for any far-moved or spin-bearing atoms and their neighbours, by moves of ±0.02 Å, with symmetry used for equivalent atoms. In r²SCAN's small supercell that was done for the nearest 9 atoms, out to about the second neighbours, and every method takes the outer ones' part from there. HSE06 and PBEsol take the change from the small supercell to the large one from r²SCAN. Further out, to about 9 Å, the change in the force constants comes from the defect's strain and the pure crystal's third-order constants.", "Each phonon's rate of scattering is the T-matrix's, which holds to all orders for one defect in an endless crystal (after Mingo and others, 2010). It's averaged over the defect's orientations, multiplied by the concentration, and added to the phonon's other rates. A rate that is given for a frequency is a weighted mean over the phonons within about 12% of it, each scaled to it as the fourth power (or within about 20% and as the square, for the pure crystal's). So near a sharp resonance it can be far from the rate at that very frequency. Mass and bonds interfere, so their separate parts don't add up to the whole. A resonance here is a frequency at which one scattering channel's phase shift rises through an odd multiple of π/2, where that channel scatters as strongly as it can. It may be sharp or very broad, and is counted only if the shift goes on by at least 0.1π before it falls back. The shifts are found with the crystal's spectrum smoothed over about 0.2% of its highest frequency, so a resonance that needs a sharper feature of that spectrum, such as a flat band's edge, isn't counted. In 200 tests on coarser grids of frequencies and wavevectors, 96% gave the same result within 3%. In the others the lowest resonance moved by up to 60%, or was found on only one grid.", "The pure crystal was relaxed in each method, at 0 K and with no thermal expansion. HSE06's was relaxed in r²SCAN with the hybrid's change in the forces and stress added, as found in a supercell of 72 atoms.", "Its harmonic force constants come from moving each atom by ±0.02 Å, in r²SCAN in a supercell of 192 atoms. HSE06's and PBEsol's are those, plus the method's own difference from r²SCAN in 72 atoms. Each supercell has one k-point, away from Γ, and a cutoff of 420 eV. The dipoles' long-range part has VASP's Born charges in PBEsol, and the electronic permittivity in r²SCAN from our DFT code. It's multiplied by 1.06 in HSE06 and 0.89 in PBEsol, as fitted to their distant force constants.", "Its third- and fourth-order constants were fitted to the forces in small, randomly shaken supercells, in r²SCAN and in PBEsol. HSE06 has no fit of its own. It takes r²SCAN's, with the third order multiplied by 1.00, the ratio of the two methods' cubic forces in one shaken supercell.", "The conductivity is the lattice's alone, with three-phonon, four-phonon and natural isotope scattering, and is a mean over directions unless one is named. Relaxation times were summed over a mesh of 7,225 wavevectors, except in the three lowest branches, which our own script summed over 6,000 distinct ones that crowd towards Γ. There the three- and four-phonon rates are interpolated, with the three-phonon ones near Γ calculated on meshes two and four times as fine. For longer waves than were calculated, both are taken to fall as the square of the frequency. What the full solution of the Boltzmann equation adds to the relaxation times' result was taken from a mesh of 1,053 wavevectors, and the tunnelling between branches was added."], "known_error": "This method missed our pass mark against measurements at 300 K. For 11 impurities that give few free carriers, r²SCAN's added thermal resistivity is typically off by a factor of 1.6, either way, where the mark was 1.5. The worst three are off by 2.5 to 3, and the conductivity itself typically by 22%. Of 21 pairs of their samples that differ clearly, 15 are in the right order. A twelfth impurity gave no result. No oxide is in that check. It's much worse for dopants that give free carriers. For five in Si, 3C-SiC and GaN, the measured added resistivity is typically four times r²SCAN's, and can be far more, probably because the carriers' own scattering is left out. So these values aren't those of a crystal with that many free carriers. The change in the force constants is cut off beyond the nearest atoms, in every method alike. Against r²SCAN's own forces for a frozen sound wave, on ten dopants, that put the bonds' part of the scattering off by about 10% in the middle of the acoustic band, and by a typical factor of 1.5 (2.7 at worst) at the lowest frequencies tested, either way. Against published calculations of 12 defects, r²SCAN's added resistivity is within 40% for nine. For three shallow dopants it's about two to four times smaller than theirs, which we haven't explained."}, "results": {"r²SCAN": {"mean_conductivity_at_300_K_without_free_carriers_W_per_m_K": {"pure": 47.4, "1e17 per cm³": 47.4, "1e18 per cm³": 47.4, "1e19 per cm³": 47.2, "1e20 per cm³": 45.5, "1e21 per cm³": 36.0}, "defects_per_cm3_that_lower_it_by": {"a tenth": 2.9e+20, "half": "over 1e21"}, "with_1e20_defects_per_cm3": {"fall_at_300_K_percent": 4.0, "added_thermal_resistivity_at_300_K_m_K_per_kW": 0.88, "conductivity_at_300_K_with_part_of_the_scattering_W_per_m_K": {"the change of mass alone": 47.4, "the change of the bonds alone": 45.4}, "other_conductivities_W_per_m_K": {"across c, at 300 K": {"pure": 41.5, "with_defects": 39.9}, "along c, at 300 K": {"pure": 59.2, "with_defects": 56.8}, "at 200 K": {"pure": 80.8, "with_defects": 75.6}, "at 400 K": {"pure": 33.2, "with_defects": 32.3}, "at 600 K": {"pure": 20.8, "with_defects": 20.4}, "with boundaries that limit free paths to 20 nm, at 300 K": {"pure": 12.1, "with_defects": 11.7}, "with boundaries that limit free paths to 100 nm, at 300 K": {"pure": 23.9, "with_defects": 22.8}, "with boundaries that limit free paths to 1000 nm, at 300 K": {"pure": 37.8, "with_defects": 36.0}}, "below_which_half_of_the_heat_is_carried_by_relaxation_times_at_300_K": {"frequency_THz": {"pure": 3.1}, "free_path_nm": {"pure": 80}}, "mean_scattering_rates_of_phonons_at_300_K_per_ns": {"1.5 THz": {"by_the_defects": 0.054, "by_their_mass_alone": 0.00058, "by_their_bonds_alone": 0.055, "in_the_pure_crystal": 15}, "2 THz": {"by_the_defects": 0.2, "by_their_mass_alone": 0.0022, "by_their_bonds_alone": 0.21, "in_the_pure_crystal": 26}, "3 THz": {"by_the_defects": 2.6, "by_their_mass_alone": 0.023, "by_their_bonds_alone": 2.7, "in_the_pure_crystal": 52}, "4 THz": {"by_the_defects": 7.4, "by_their_mass_alone": 0.094, "by_their_bonds_alone": 7.7, "in_the_pure_crystal": 90}, "6 THz": {"by_the_defects": 18, "by_their_mass_alone": 0.097, "by_their_bonds_alone": 19, "in_the_pure_crystal": 170}, "8 THz": {"by_the_defects": 48, "by_their_mass_alone": 0.059, "by_their_bonds_alone": 48, "in_the_pure_crystal": 230}}}, "lowest_resonance": {"frequency_THz": 7.6}, "the_guest's_neighbours": [{"to": "6 O", "distance_Å": 2.0, "stretching_constant_eV_per_Å2": 9.9}], "Sn's_neighbours_in_the_pure_crystal": [{"to": "6 O", "distance_Å": 2.07, "stretching_constant_eV_per_Å2": 7.8}], "principal_stiffnesses_against_moving_that_atom_alone_eV_per_Å2": {"Sb": [28.9, 33.2, 43.0], "Sn in the pure crystal": [20.3, 25.1, 33.6]}}, "HSE06": {"mean_conductivity_at_300_K_without_free_carriers_W_per_m_K": {"pure": 47.9, "1e17 per cm³": 47.9, "1e18 per cm³": 47.9, "1e19 per cm³": 47.7, "1e20 per cm³": 45.9, "1e21 per cm³": 36.0}, "defects_per_cm3_that_lower_it_by": {"a tenth": 2.7e+20, "half": "over 1e21"}, "with_1e20_defects_per_cm3": {"fall_at_300_K_percent": 4.2, "added_thermal_resistivity_at_300_K_m_K_per_kW": 0.92, "conductivity_at_300_K_with_part_of_the_scattering_W_per_m_K": {"the change of mass alone": 47.9, "the change of the bonds alone": 45.8}, "other_conductivities_W_per_m_K": {"across c, at 300 K": {"pure": 41.7, "with_defects": 40.0}, "along c, at 300 K": {"pure": 60.4, "with_defects": 57.8}, "at 200 K": {"pure": 82.1, "with_defects": 76.5}, "at 400 K": {"pure": 33.6, "with_defects": 32.6}, "at 600 K": {"pure": 21.0, "with_defects": 20.6}, "with boundaries that limit free paths to 20 nm, at 300 K": {"pure": 12.4, "with_defects": 11.9}, "with boundaries that limit free paths to 100 nm, at 300 K": {"pure": 24.1, "with_defects": 22.9}, "with boundaries that limit free paths to 1000 nm, at 300 K": {"pure": 38.1, "with_defects": 36.2}}, "below_which_half_of_the_heat_is_carried_by_relaxation_times_at_300_K": {"frequency_THz": {"pure": 3.1}, "free_path_nm": {"pure": 83}}, "mean_scattering_rates_of_phonons_at_300_K_per_ns": {"1.5 THz": {"by_the_defects": 0.06, "by_their_mass_alone": 0.00057, "by_their_bonds_alone": 0.061, "in_the_pure_crystal": 14}, "2 THz": {"by_the_defects": 0.22, "by_their_mass_alone": 0.0022, "by_their_bonds_alone": 0.23, "in_the_pure_crystal": 25}, "3 THz": {"by_the_defects": 2.7, "by_their_mass_alone": 0.021, "by_their_bonds_alone": 2.9, "in_the_pure_crystal": 51}, "4 THz": {"by_the_defects": 8.1, "by_their_mass_alone": 0.098, "by_their_bonds_alone": 8.5, "in_the_pure_crystal": 90}, "6 THz": {"by_the_defects": 21, "by_their_mass_alone": 0.099, "by_their_bonds_alone": 22, "in_the_pure_crystal": 170}, "8 THz": {"by_the_defects": 50, "by_their_mass_alone": 0.055, "by_their_bonds_alone": 51, "in_the_pure_crystal": 220}}}, "lowest_resonance": {"frequency_THz": 7.9}, "the_guest's_neighbours": [{"to": "4 O", "distance_Å": 1.99, "stretching_constant_eV_per_Å2": 10.4}, {"to": "2 O", "distance_Å": 1.99, "stretching_constant_eV_per_Å2": 9.6}], "Sn's_neighbours_in_the_pure_crystal": [{"to": "6 O", "distance_Å": 2.06, "stretching_constant_eV_per_Å2": 7.6}], "principal_stiffnesses_against_moving_that_atom_alone_eV_per_Å2": {"Sb": [30.3, 34.1, 45.0], "Sn in the pure crystal": [20.4, 24.5, 33.9]}}, "PBEsol": {"mean_conductivity_at_300_K_without_free_carriers_W_per_m_K": {"pure": 38.6, "1e17 per cm³": 38.6, "1e18 per cm³": 38.6, "1e19 per cm³": 38.4, "1e20 per cm³": 37.0, "1e21 per cm³": 29.2}, "defects_per_cm3_that_lower_it_by": {"a tenth": 2.8e+20, "half": "over 1e21"}, "with_1e20_defects_per_cm3": {"fall_at_300_K_percent": 4.1, "added_thermal_resistivity_at_300_K_m_K_per_kW": 1.1, "conductivity_at_300_K_with_part_of_the_scattering_W_per_m_K": {"the change of mass alone": 38.6, "the change of the bonds alone": 37.0}, "other_conductivities_W_per_m_K": {"across c, at 300 K": {"pure": 33.7, "with_defects": 32.4}, "along c, at 300 K": {"pure": 48.3, "with_defects": 46.3}, "at 200 K": {"pure": 65.4, "with_defects": 61.0}, "at 400 K": {"pure": 27.1, "with_defects": 26.3}, "at 600 K": {"pure": 16.9, "with_defects": 16.6}, "with boundaries that limit free paths to 20 nm, at 300 K": {"pure": 10.9, "with_defects": 10.5}, "with boundaries that limit free paths to 100 nm, at 300 K": {"pure": 20.7, "with_defects": 19.7}, "with boundaries that limit free paths to 1000 nm, at 300 K": {"pure": 31.4, "with_defects": 29.9}}, "below_which_half_of_the_heat_is_carried_by_relaxation_times_at_300_K": {"frequency_THz": {"pure": 3.0}, "free_path_nm": {"pure": 68}}, "mean_scattering_rates_of_phonons_at_300_K_per_ns": {"1.5 THz": {"by_the_defects": 0.075, "by_their_mass_alone": 0.00071, "by_their_bonds_alone": 0.076, "in_the_pure_crystal": 19}, "2 THz": {"by_the_defects": 0.31, "by_their_mass_alone": 0.0029, "by_their_bonds_alone": 0.32, "in_the_pure_crystal": 33}, "3 THz": {"by_the_defects": 4.8, "by_their_mass_alone": 0.042, "by_their_bonds_alone": 5.1, "in_the_pure_crystal": 65}, "4 THz": {"by_the_defects": 7.0, "by_their_mass_alone": 0.064, "by_their_bonds_alone": 7.4, "in_the_pure_crystal": 110}, "6 THz": {"by_the_defects": 17, "by_their_mass_alone": 0.048, "by_their_bonds_alone": 17, "in_the_pure_crystal": 170}, "8 THz": {"by_the_defects": 30, "by_their_mass_alone": 0.086, "by_their_bonds_alone": 31, "in_the_pure_crystal": 310}}}, "lowest_resonance": "none up to 8.1 THz, below which over 90% of the pure crystal's heat is carried", "the_guest's_neighbours": [{"to": "6 O", "distance_Å": 2.01, "stretching_constant_eV_per_Å2": 9.3}], "Sn's_neighbours_in_the_pure_crystal": [{"to": "6 O", "distance_Å": 2.07, "stretching_constant_eV_per_Å2": 7.3}], "principal_stiffnesses_against_moving_that_atom_alone_eV_per_Å2": {"Sb": [26.8, 30.8, 40.3], "Sn in the pure crystal": [18.6, 22.7, 31.2]}}}, "agreement": "At 300 K, 1e20 of these defects per cm³ lower the mean conductivity by 4% in r²SCAN, 4.2% in HSE06 and 4.1% in PBEsol. So the methods roughly agree on the added resistivity, whose largest value is 1.25 times the smallest. Beside that of the Sn that it replaces, the guest's mean stiffness is 33% higher in r²SCAN, 39% higher in HSE06 and 35% higher in PBEsol. In every method the change of the bonds alone scatters more than that of mass. The lowest resonance is at 7.6 THz in r²SCAN and 7.9 THz in HSE06, but PBEsol has none in the range that was searched.", "structure": {"host": {"cell_in_Å": {"r²SCAN": {"a": 4.765, "c": 3.207}, "HSE06": {"a": 4.756, "c": 3.194}, "PBEsol": {"a": 4.772, "c": 3.216}}, "sites_in_r²SCAN": [["Sn", "2a", 0.0, 0.0, 0.0], ["O", "4f", 0.3058, 0.3058, 0.0]], "starting_structure": "a measured one from the Crystallography Open Database"}, "the_guest's_place_in_r²SCAN_as_fractions_of_the_cell": [0.0, 0.0, 0.0], "nearby_atoms_in_r²SCAN_in_Å_from_the_guest_with_x_along_a_and_y_in_the_plane_of_a_and_b": [["Sb", 0.0, 0.0, 0.0], ["O", 1.41, 1.41, 0.0], ["O", 0.9, -0.9, 1.54], ["O", -1.41, -1.41, 0.0], ["O", -0.9, 0.9, 1.54], ["O", 0.9, -0.9, -1.54], ["O", -0.9, 0.9, -1.54], ["Sn", 0.0, 0.0, 3.22], ["Sn", 0.0, 0.0, -3.22]]}, "notes": {"on all the methods": ["These values are for this defect alone, spread at random, with no clusters or precipitates. The higher concentrations may be far more than the crystal can dissolve.", "A charged defect comes with free carriers or with other defects that balance its charge, and their own scattering is left out, as is any heat that carriers conduct. For a shallow dopant, the free carriers can scatter more than the dopant does.", "The charge's pull on the ions is included only within the supercell. In 16 tests in r²SCAN, carrying it on to 11 Å by Coulomb's law typically raised the added resistivity by about 10% (from −4 to +21%), so it's probably a little low here, unless other charges screen that pull. The rates at the lowest frequencies typically rose by half, and at most nearly threefold, while some others fell. In 56 more tests it moved the lowest resonance by over 10% in about a tenth, and at most by a factor of two.", "Spin–orbit coupling is left out.", "In r²SCAN, the added resistivity at 1e20 per cm³ changes by 1.7% without the finest mesh of wavevectors, by relaxation times, and by 11% if the second neighbours' own force constants come from the strain alone.", "The pure crystal's own force constants and scattering rates were calculated once beforehand, in 563 core-hours, which the runs below leave out.", "VASP prints its BRMIX warning once in a charged cell's first, rough run, since that starts from neutral atoms' density. That one is harmless."]}, "run_times": ["r²SCAN relaxation in VASP (72 atoms): 398 s on 16 vCPUs (AMD EPYC).", "r²SCAN force constants in VASP (72 atoms): 2,366 s on 16 vCPUs (Intel Xeon).", "the change in the force constants, and the supercell's stability, 4 runs: 2 s each on 4 vCPUs (AMD EPYC, Intel Xeon).", "r²SCAN relaxation in VASP (192 atoms): 2,549 s on 32 vCPUs (AMD EPYC).", "r²SCAN force constants in VASP, 3 runs (192 atoms): 2,210 to 3,274 s each on 32 vCPUs (AMD EPYC, Intel Xeon).", "the T-matrix, and the Boltzmann equation in phono3py, 3 runs: 201 to 303 s each on 16 vCPUs (AMD EPYC, Intel Xeon).", "the scattering's phase shifts, for any resonances, 3 runs: 71 to 109 s each on 16 vCPUs (Intel Xeon).", "HSE06 relaxation in VASP (72 atoms): 777 s on 32 vCPUs (AMD EPYC).", "HSE06 force constants in VASP, 3 runs (72 atoms): 1,142 to 2,139 s each on 32 vCPUs (AMD EPYC, Intel Xeon).", "PBEsol relaxation in VASP (72 atoms): 143 s on 16 vCPUs (AMD EPYC).", "PBEsol force constants in VASP (72 atoms): 964 s on 16 vCPUs (AMD EPYC)."]}